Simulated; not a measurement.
{"formula": "CuAuF4", "space_group": "P-1", "property": "magnetic ground state among collinear orders", "method": {"name": "r²SCAN", "program": "dft", "known_error": "On insulators without a U in our tests, it told rightly whether a magnet has a net moment or is an antiferromagnet in 124 of 135, missed measured ordered moments by 0.4 μB on average, and gave an order to 9 of 22 that really have none. Its competing phases and elements may have used any of our builds. Put on one zero, their energies agreed within 0.13 meV per atom in nine of ten, but about one magnetic run in fifty ended in another state."}, "notes": ["The moments are spins alone, and a site's is that within a sphere whose radius is about 0.4 of its atom's shortest bond.", "A label such as Cu1 counts that element's sites, in the structure's order.", "The values with spin–orbit coupling rest on a further run, with no atom moved and the spins started along c. All the others leave it out."], "caution": "Some of these results are doubtful; see the notes after them.", "values": {"magnetic_order": "antiferromagnetic", "kind_of_order_is_decided_in_this_method": true, "net_moment_μB_per_formula_unit": 0.0, "site_moments_μB": {"Cu1": [0.7, -0.7], "Cu2": [0.7, -0.7], "Au": [0.51, -0.51], "F4": [0.14, -0.14], "F3": [0.03, -0.03]}, "with_spin_orbit": {"sizes_of_spin_moments_μB": {"Cu": 0.7, "Au": 0.48}}, "without_it_on_the_same_k_points": {"sizes_of_spin_moments_μB": {"Cu": 0.7, "Au": 0.51}}, "list_of_orders": [{"order": "the ground state's order (spins opposed in none of the Au–Au pairs at 3.09 Å, all at 3.14 Å, none of the Au–Cu2 pairs at 3.17 Å, all of the Au–Cu1 pairs at 3.61 Å, all of the Au–Cu2 pairs at 3.66 Å and all of the Au–Cu1 pairs at 3.72 Å)", "energy_meV_per_magnetic_atom": -130}, {"order": "Au opposed to Cu (spins opposed in none of the Au–Au pairs at 3.09 Å, none at 3.14 Å, all of the Au–Cu2 pairs at 3.17 Å, all of the Au–Cu1 pairs at 3.61 Å, all of the Au–Cu2 pairs at 3.66 Å and all of the Au–Cu1 pairs at 3.72 Å)", "energy_meV_per_magnetic_atom": -125}, {"order": "spins opposed in all of the Au–Au pairs at 3.09 Å, all at 3.14 Å, none of the Au–Cu2 pairs at 3.17 Å, all of the Au–Cu1 pairs at 3.61 Å, all of the Au–Cu2 pairs at 3.66 Å and none of the Au–Cu1 pairs at 3.72 Å", "energy_meV_per_magnetic_atom": -110}, {"order": "parallel spins (0.1 μB on Au)", "energy_meV_per_magnetic_atom": 0}]}, "structure": {"cell": {"a": 5.341, "b": 5.579, "c": 6.083, "alpha": 69.4, "beta": 81.3, "gamma": 87.87}, "sites": [["Cu", "1a", 0, 0, 0], ["Cu", "1e", 0.5, 0.5, 0], ["Au", "2i", 0.2351, 0.6216, 0.5415], ["F", "2i", 0.1774, 0.9488, 0.2601], ["F", "2i", 0.2434, 0.2724, 0.825], ["F", "2i", 0.2687, 0.4474, 0.2771], ["F", "2i", 0.2753, 0.7527, 0.8265]], "relaxed_in": "r²SCAN", "starting_structure": "a calculated one from the Alexandria database"}, "ground_state": {"method": "r²SCAN", "program": "dft", "energy_above_hull_meV_per_atom": 101}, "notes_on_the_results": {"notes": ["By their coarse meshes of k-points, the list's energies can be several meV off.", "The crystal's relaxation began in space group C2/c with 12 atoms in the primitive cell, and didn't keep that symmetry.", "Spins are parallel out to 3.09 Å, and opposed in all of the Au–Au pairs at 3.14 Å and in none of the Au–Cu2 pairs at 3.17 Å.", "This is the lowest state found from 35 collinear starts. The list's distances and energies, per Cu or Au atom, are from rougher runs with fewer k-points, on one structure close to the final one. With the two compared states relaxed and with the full k-points, this state lies 76 meV per Cu or Au atom below parallel spins. In the list, the lowest state with parallel spins has a net 1.1 μB per formula unit, and the compared run has 2.0. The list leaves out further states, from −103 up. In the list, the state at 0 is a metal.", "This order's structure is far from that of the state with which it's compared, and no relaxation from it ended with parallel spins, so their difference needn't be a coupling of the spins.", "Parallel spins gain 139 meV per Cu or Au atom over the state without moments, to which they first led, when they are relaxed from the opposed order's symmetrised structure, with the net moment held at 4 μB in the primitive cell. That shifts atoms by up to 0.27 Å, and the gain includes any tilts or other moves that come with it. The comparison of the orders is with that state.", "Without a U, the gap in r²SCAN of a compound with moments on an open d shell can be several times too narrow."]}}